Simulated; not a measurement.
{"material": "amorphous Ga₀.₇Ti₀.₃O₁.₆₅ on GaN", "family": "amorphous insulators on GaN and silicon carbide", "design": {"channel": "GaN", "host": "Ga", "guest": "Ti", "share": 0.3, "nitrogen": 0}, "what": "one periodic stack of amorphous Ga₀.₇Ti₀.₃O₁.₆₅ and GaN(0001), with two interfaces", "formula": "Ga152Ti14H18N120O85", "method": "Quenched from the melt with the learned potential PET-MAD, and partly relaxed in r²SCAN with the channel's inner planes held. The barriers use this stack's line-up, HSE06 edges for the channel, and dielectric-dependent PBE0 edges for the vibrating glass. The channel is two mirrored halves, whose backs are capped with hydrogen and face each other across a gap.", "check_against_measurements": {"summary": "Barriers for holes were compared with 18 photoemission values from three groups, mostly of simple oxides on GaN. A change of insulator within one group's values was 0.63 eV off, against 1.03 eV for predicting no change, but among the metal oxides alone it was hardly better than predicting no change. Barriers for electrons failed the same check (1.6 eV off, no better than no change), and oxynitrides, the interface's own dipole and the other properties are unchecked.", "properties": {"barrier for holes": {"bar": "missed, with an error in a change of 0.63 eV, where 0.5 was allowed and predicting no change gives 1.03", "least_change_taken_as_resolved": "0.65 eV"}}, "failed": {"barrier for electrons": "an error in a change of 1.63 eV, against a bar of 0.50 and 1.60 for predicting no change"}}, "known_limit": "Against 12 measured cases on GaN and SiC, ten of this method's conduction edges were within about 0.8 eV, as often high as low. MgO's was about 3 eV too low, and that of an oxide of Al and Ti 1.5 eV too high. So a change in the barrier for electrons between insulators was no better than predicting none.", "caveats": ["By our own rule, a cell is partly crystallised if its cations' strongest Bragg peak is over half a perfect crystal's. Glassy ones have 0.15 to 0.4 of it, and some lie between.", "The hybrid's gaps of these glasses can miss those of real films by about 2 eV either way. Silica's is 9.9 eV against a measured 8.9 (Afanas'ev and Stesmans, 2000), and MgO's barriers on GaN are 2.3 eV for holes and 0.1 for electrons, against a measured 1.2 and 2.8 (Supardan and colleagues, 2019)."], "against_photoemission": "This very pair wasn't compared. In the check's Ga₂O₃ on GaN, the insulator's conduction edge over the channel's valence edge is 0.38 eV below one group's measured value, and the barrier for holes is within 0.1 eV of one group's measured value. This design may miss by another amount.", "quench_ps": 13.8, "partly_crystallised": false, "strongest_bragg_peak_of_the_cations": 0.175, "barriers_ev": {"electrons": 0.504, "holes": 1.57}, "r2scan_gap_at_one_k_point_ev": 2.078, "largest_force_left_ev_angstrom": 0.123, "structure_from_learned_potential": {"lattice_angstrom": [[9.567, 5.524, 0.0], [-9.567, 5.524, 0.0], [0.0, 0.0, 45.819]], "sites_fractional": [["Ga", 0.0005, 0.5022, 0.6135], ["Ga", 0.164, 0.8365, 0.6097], ["Ga", 0.0029, 0.0056, 0.6113], ["Ga", 0.1664, 0.334, 0.6123], ["Ga", 0.3345, 0.6733, 0.6131], ["Ga", 0.3391, 0.1768, 0.613], ["Ga", 0.5057, 0.5073, 0.6108], ["Ga", 0.6681, 0.8413, 0.6103], ["Ga", 0.492, 0.0028, 0.6147], ["Ga", 0.672, 0.3384, 0.6102], ["Ga", 0.8348, 0.6738, 0.6124], ["Ga", 0.8304, 0.1693, 0.6129], ["N", 0.1659, 0.6676, 0.5984], ["N", 0.3307, 0.006, 0.5983], ["N", 0.1714, 0.171, 0.5979], ["N", 0.3343, 0.5047, 0.5997], ["N", 0.4989, 0.8402, 0.5988], ["N", 0.5043, 0.3393, 0.5976], ["N", 0.6697, 0.675, 0.5972], ["N", 0.8363, 0.0072, 0.5981], ["N", 0.6613, 0.1652, 0.5986], ["N", 0.8385, 0.5082, 0.5983], ["N", 0.9984, 0.8377, 0.5969], ["N", 0.9992, 0.3358, 0.5991], ["Ga", 0.1663, 0.666, 0.5558], ["Ga", 0.3337, 0.0014, 0.5558], ["Ga", 0.1677, 0.167, 0.5556], ["Ga", 0.3333, 0.5007, 0.5562], ["Ga", 0.4993, 0.8345, 0.556], ["Ga", 0.5001, 0.3336, 0.5554], ["Ga", 0.6676, 0.6677, 0.5552], ["Ga", 0.8341, 0.0013, 0.5556], ["Ga", 0.6654, 0.1654, 0.556], ["Ga", 0.8348, 0.5018, 0.5558], ["Ga", 0.9993, 0.8337, 0.5551], ["Ga", 0.9997, 0.3336, 0.5562], ["N", 0.0, 0.5, 0.5417], ["N", 0.1667, 0.8333, 0.5417], ["N", 0.0, 0.0, 0.5417], ["N", 0.1667, 0.3333, 0.5417], ["N", 0.3333, 0.6667, 0.5417], ["N", 0.3333, 0.1667, 0.5417], ["N", 0.5, 0.5, 0.5417], ["N", 0.6667, 0.8333, 0.5417], ["N", 0.5, 0.0, 0.5417], ["N", 0.6667, 0.3333, 0.5417], ["N", 0.8333, 0.6667, 0.5417], ["N", 0.8333, 0.1667, 0.5417], ["Ga", 0.0, 0.5, 0.499], ["Ga", 0.1667, 0.8333, 0.499], ["Ga", 0.0, 0.0, 0.499], ["Ga", 0.1667, 0.3333, 0.499], ["Ga", 0.3333, 0.6667, 0.499], ["Ga", 0.3333, 0.1667, 0.499], ["Ga", 0.5, 0.5, 0.499], ["Ga", 0.6667, 0.8333, 0.499], ["Ga", 0.5, 0.0, 0.499], ["Ga", 0.6667, 0.3333, 0.499], ["Ga", 0.8333, 0.6667, 0.499], ["Ga", 0.8333, 0.1667, 0.499], ["N", 0.1667, 0.6667, 0.485], ["N", 0.3333, 1.0, 0.485], ["N", 0.1667, 0.1667, 0.485], ["N", 0.3333, 0.5, 0.485], ["N", 0.5, 0.8333, 0.485], ["N", 0.5, 0.3333, 0.485], ["N", 0.6667, 0.6667, 0.485], ["N", 0.8333, 1.0, 0.485], ["N", 0.6667, 0.1667, 0.485], ["N", 0.8333, 0.5, 0.485], ["N", 0.0, 0.8333, 0.485], ["N", 1.0, 0.3333, 0.485], ["Ga", 0.1667, 0.6667, 0.4423], ["Ga", 0.3333, 1.0, 0.4423], ["Ga", 0.1667, 0.1667, 0.4423], ["Ga", 0.3333, 0.5, 0.4423], ["Ga", 0.5, 0.8333, 0.4423], ["Ga", 0.5, 0.3333, 0.4423], ["Ga", 0.6667, 0.6667, 0.4423], ["Ga", 0.8333, 1.0, 0.4423], ["Ga", 0.6667, 0.1667, 0.4423], ["Ga", 0.8333, 0.5, 0.4423], ["Ga", 0.0, 0.8333, 0.4423], ["Ga", 1.0, 0.3333, 0.4423], ["N", 0.0, 0.5, 0.4283], ["N", 0.1667, 0.8333, 0.4283], ["N", 0.0, 0.0, 0.4283], ["N", 0.1667, 0.3333, 0.4283], ["N", 0.3333, 0.6667, 0.4283], ["N", 0.3333, 0.1667, 0.4283], ["N", 0.5, 0.5, 0.4283], ["N", 0.6667, 0.8333, 0.4283], ["N", 0.5, 0.0, 0.4283], ["N", 0.6667, 0.3333, 0.4283], ["N", 0.8333, 0.6667, 0.4283], ["N", 0.8333, 0.1667, 0.4283], ["Ga", 0.0, 0.5, 0.3856], ["Ga", 0.1667, 0.8333, 0.3856], ["Ga", 0.0, 0.0, 0.3856], ["Ga", 0.1667, 0.3333, 0.3856], ["Ga", 0.3333, 0.6667, 0.3856], ["Ga", 0.3333, 0.1667, 0.3856], ["Ga", 0.5, 0.5, 0.3856], ["Ga", 0.6667, 0.8333, 0.3856], ["Ga", 0.5, 0.0, 0.3856], ["Ga", 0.6667, 0.3333, 0.3856], ["Ga", 0.8333, 0.6667, 0.3856], ["Ga", 0.8333, 0.1667, 0.3856], ["N", 0.1667, 0.6667, 0.3717], ["N", 0.3333, 1.0, 0.3717], ["N", 0.1667, 0.1667, 0.3717], ["N", 0.3333, 0.5, 0.3717], ["N", 0.5, 0.8333, 0.3717], ["N", 0.5, 0.3333, 0.3717], ["N", 0.6667, 0.6667, 0.3717], ["N", 0.8333, 1.0, 0.3717], ["N", 0.6667, 0.1667, 0.3717], ["N", 0.8333, 0.5, 0.3717], ["N", 0.0, 0.8333, 0.3717], ["N", 1.0, 0.3333, 0.3717], ["H", 0.3333, 1.0, 0.3494], ["H", 0.1667, 0.1667, 0.3494], ["H", 0.3333, 0.5, 0.3494], ["H", 0.5, 0.8333, 0.3494], ["H", 0.6667, 0.6667, 0.3494], ["H", 0.6667, 0.1667, 0.3494], ["H", 0.8333, 0.5, 0.3494], ["H", 0.0, 0.8333, 0.3494], ["H", 1.0, 0.3333, 0.3494], ["Ga", 0.9974, 0.4998, 0.9972], ["Ga", 0.1641, 0.8305, 0.9982], ["Ga", 0.997, 0.9965, 0.999], ["Ga", 0.1663, 0.3304, 0.0005], ["Ga", 0.3359, 0.6637, 0.9965], ["Ga", 0.3314, 0.1596, 0.0013], ["Ga", 0.4955, 0.4942, 0.0019], ["Ga", 0.6649, 0.8357, 0.0011], ["Ga", 0.4993, 0.0001, 0.0003], ["Ga", 0.6634, 0.3309, 0.001], ["Ga", 0.8309, 0.667, 0.0005], ["Ga", 0.833, 0.164, 0.0002], ["N", 0.1664, 0.6639, 0.0114], ["N", 0.3296, 0.9932, 0.0141], ["N", 0.1642, 0.1611, 0.0142], ["N", 0.3297, 0.4976, 0.0146], ["N", 0.4967, 0.8319, 0.0138], ["N", 0.4962, 0.3277, 0.0152], ["N", 0.6634, 0.6652, 0.0138], ["N", 0.8347, 0.9997, 0.0149], ["N", 0.6681, 0.166, 0.0147], ["N", 0.8326, 0.5005, 0.0136], ["N", 0.9993, 0.8324, 0.0139], ["N", 0.9993, 0.335, 0.0127], ["Ga", 0.1671, 0.6662, 0.055], ["Ga", 0.3327, 0.9985, 0.0565], ["Ga", 0.1661, 0.1656, 0.0565], ["Ga", 0.3325, 0.5003, 0.0565], ["Ga", 0.4989, 0.8327, 0.0562], ["Ga", 0.4996, 0.3325, 0.0571], ["Ga", 0.6666, 0.6667, 0.0566], ["Ga", 0.8341, 0.0003, 0.0568], ["Ga", 0.6671, 0.1664, 0.0567], ["Ga", 0.8339, 0.5002, 0.0562], ["Ga", 0.0006, 0.8339, 0.0563], ["Ga", 1.0, 0.3342, 0.0558], ["N", 0.0, 0.5, 0.0707], ["N", 0.1667, 0.8333, 0.0707], ["N", 0.0, 0.0, 0.0707], ["N", 0.1667, 0.3333, 0.0707], ["N", 0.3333, 0.6667, 0.0707], ["N", 0.3333, 0.1667, 0.0707], ["N", 0.5, 0.5, 0.0707], ["N", 0.6667, 0.8333, 0.0707], ["N", 0.5, 0.0, 0.0707], ["N", 0.6667, 0.3333, 0.0707], ["N", 0.8333, 0.6667, 0.0707], ["N", 0.8333, 0.1667, 0.0707], ["Ga", 0.0, 0.5, 0.1134], ["Ga", 0.1667, 0.8333, 0.1134], ["Ga", 0.0, 0.0, 0.1134], ["Ga", 0.1667, 0.3333, 0.1134], ["Ga", 0.3333, 0.6667, 0.1134], ["Ga", 0.3333, 0.1667, 0.1134], ["Ga", 0.5, 0.5, 0.1134], ["Ga", 0.6667, 0.8333, 0.1134], ["Ga", 0.5, 0.0, 0.1134], ["Ga", 0.6667, 0.3333, 0.1134], ["Ga", 0.8333, 0.6667, 0.1134], ["Ga", 0.8333, 0.1667, 0.1134], ["N", 0.1667, 0.6667, 0.1273], ["N", 0.3333, 1.0, 0.1273], ["N", 0.1667, 0.1667, 0.1273], ["N", 0.3333, 0.5, 0.1273], ["N", 0.5, 0.8333, 0.1273], ["N", 0.5, 0.3333, 0.1273], ["N", 0.6667, 0.6667, 0.1273], ["N", 0.8333, 1.0, 0.1273], ["N", 0.6667, 0.1667, 0.1273], ["N", 0.8333, 0.5, 0.1273], ["N", 0.0, 0.8333, 0.1273], ["N", 1.0, 0.3333, 0.1273], ["Ga", 0.1667, 0.6667, 0.1701], ["Ga", 0.3333, 1.0, 0.1701], ["Ga", 0.1667, 0.1667, 0.1701], ["Ga", 0.3333, 0.5, 0.1701], ["Ga", 0.5, 0.8333, 0.1701], ["Ga", 0.5, 0.3333, 0.1701], ["Ga", 0.6667, 0.6667, 0.1701], ["Ga", 0.8333, 1.0, 0.1701], ["Ga", 0.6667, 0.1667, 0.1701], ["Ga", 0.8333, 0.5, 0.1701], ["Ga", 0.0, 0.8333, 0.1701], ["Ga", 1.0, 0.3333, 0.1701], ["N", 0.0, 0.5, 0.184], ["N", 0.1667, 0.8333, 0.184], ["N", 0.0, 0.0, 0.184], ["N", 0.1667, 0.3333, 0.184], ["N", 0.3333, 0.6667, 0.184], ["N", 0.3333, 0.1667, 0.184], ["N", 0.5, 0.5, 0.184], ["N", 0.6667, 0.8333, 0.184], ["N", 0.5, 0.0, 0.184], ["N", 0.6667, 0.3333, 0.184], ["N", 0.8333, 0.6667, 0.184], ["N", 0.8333, 0.1667, 0.184], ["Ga", 0.0, 0.5, 0.2267], ["Ga", 0.1667, 0.8333, 0.2267], ["Ga", 0.0, 0.0, 0.2267], ["Ga", 0.1667, 0.3333, 0.2267], ["Ga", 0.3333, 0.6667, 0.2267], ["Ga", 0.3333, 0.1667, 0.2267], ["Ga", 0.5, 0.5, 0.2267], ["Ga", 0.6667, 0.8333, 0.2267], ["Ga", 0.5, 0.0, 0.2267], ["Ga", 0.6667, 0.3333, 0.2267], ["Ga", 0.8333, 0.6667, 0.2267], ["Ga", 0.8333, 0.1667, 0.2267], ["N", 0.1667, 0.6667, 0.2407], ["N", 0.3333, 1.0, 0.2407], ["N", 0.1667, 0.1667, 0.2407], ["N", 0.3333, 0.5, 0.2407], ["N", 0.5, 0.8333, 0.2407], ["N", 0.5, 0.3333, 0.2407], ["N", 0.6667, 0.6667, 0.2407], ["N", 0.8333, 1.0, 0.2407], ["N", 0.6667, 0.1667, 0.2407], ["N", 0.8333, 0.5, 0.2407], ["N", 0.0, 0.8333, 0.2407], ["N", 1.0, 0.3333, 0.2407], ["H", 0.3333, 1.0, 0.263], ["H", 0.1667, 0.1667, 0.263], ["H", 0.3333, 0.5, 0.263], ["H", 0.5, 0.8333, 0.263], ["H", 0.6667, 0.6667, 0.263], ["H", 0.6667, 0.1667, 0.263], ["H", 0.8333, 0.5, 0.263], ["H", 0.0, 0.8333, 0.263], ["H", 1.0, 0.3333, 0.263], ["O", 0.4595, 0.9096, 0.8554], ["O", 0.204, 0.9321, 0.8477], ["O", 0.6246, 0.6509, 0.9198], ["Ga", 0.9398, 0.5252, 0.7796], ["Ti", 0.6287, 0.624, 0.8422], ["Ga", 0.0076, 0.16, 0.9407], ["Ga", 0.9554, 0.1575, 0.8703], ["O", 0.1391, 0.826, 0.9577], ["O", 0.7077, 0.6695, 0.8026], ["O", 0.8052, 0.166, 0.6526], ["Ti", 0.7371, 0.5175, 0.7297], ["Ga", 0.1725, 0.4705, 0.7613], ["O", 0.5633, 0.5224, 0.7526], ["Ga", 0.0625, 0.0831, 0.7743], ["O", 0.5541, 0.5213, 0.6496], ["O", 0.1264, 0.8098, 0.6493], ["O", 0.2938, 0.5983, 0.8493], ["Ga", 0.1443, 0.6682, 0.671], ["Ga", 0.8129, 0.8355, 0.7345], ["O", 0.2279, 0.1376, 0.752], ["O", 0.8103, 0.8444, 0.6941], ["O", 0.0354, 0.0386, 0.8594], ["O", 0.5837, 0.4764, 0.7023], ["O", 0.8152, 0.5172, 0.9143], ["O", 0.6448, 0.0951, 0.8073], ["Ga", 0.6397, 0.0752, 0.8478], ["O", 0.4702, 0.4683, 0.9626], ["O", 0.0423, 0.2835, 0.7558], ["O", 0.5692, 0.8969, 0.9127], ["O", 0.1495, 0.4437, 0.8017], ["O", 0.5432, 0.2116, 0.6945], ["O", 0.1783, 0.3195, 0.8607], ["Ga", 0.1815, 0.8542, 0.8043], ["O", 0.6617, 0.8034, 0.7572], ["Ga", 0.3646, 0.9959, 0.8721], ["Ga", 0.6676, 0.6922, 0.6704], ["O", 0.9795, 0.9887, 0.9574], ["O", 0.1839, 0.1439, 0.9161], ["Ti", 0.4096, 0.764, 0.8305], ["Ti", 0.971, 0.2532, 0.805], ["O", 0.1644, 0.2953, 0.961], ["O", 0.0829, 0.572, 0.7526], ["Ga", 0.4495, 0.5972, 0.9373], ["Ga", 0.6348, 0.4911, 0.9115], ["O", 0.1991, 0.8675, 0.7608], ["Ga", 0.8295, 0.3496, 0.6755], ["O", 0.5458, 0.8025, 0.8015], ["O", 0.6784, 0.8619, 0.9614], ["O", 0.3521, 0.6582, 0.9573], ["Ga", 0.5094, 0.1683, 0.9359], ["Ti", 0.0087, 0.8522, 0.6736], ["Ga", 0.6635, 0.0273, 0.9408], ["O", 0.836, 0.8917, 0.9038], ["O", 0.2635, 0.705, 0.7046], ["O", 0.9681, 0.5064, 0.956], ["O", 0.3804, 0.2141, 0.6536], ["Ti", 0.2629, 0.4446, 0.8317], ["O", 0.288, 0.7727, 0.8078], ["O", 0.5158, 0.028, 0.9608], ["O", 0.0033, 0.4957, 0.6553], ["Ti", 0.3693, 0.0634, 0.6811], ["Ti", 0.5481, 0.6379, 0.7784], ["O", 0.0133, 0.0046, 0.6515], ["O", 0.4541, 0.5259, 0.8172], ["Ga", 0.8966, 0.1638, 0.7319], ["O", 0.5967, 0.954, 0.6965], ["O", 0.9352, 0.2629, 0.8414], ["O", 0.31, 0.0623, 0.8001], ["Ti", 0.6679, 0.2595, 0.7873], ["O", 0.3425, 0.222, 0.8551], ["Ga", 0.16, 0.7436, 0.7315], ["O", 0.7871, 0.2259, 0.7079], ["Ti", 0.3298, 0.0629, 0.7598], ["Ga", 0.6715, 0.8699, 0.8874], ["Ga", 0.9734, 0.6715, 0.9381], ["O", 0.3868, 0.9907, 0.7181], ["O", 0.5359, 0.1721, 0.7566], ["O", 0.8519, 0.6966, 0.7402], ["O", 0.6972, 0.3572, 0.65], ["O", 0.1587, 0.296, 0.6513], ["O", 0.8239, 0.4783, 0.7024], ["Ga", 0.5527, 0.3651, 0.6692], ["Ti", 0.1855, 0.091, 0.8324], ["O", 0.6527, 0.3294, 0.9615], ["Ti", 0.1396, 0.187, 0.6808], ["O", 0.6068, 0.3322, 0.8133], ["O", 0.5781, 0.7331, 0.8589], ["O", 0.9596, 0.1355, 0.6946], ["O", 0.0448, 0.8216, 0.9082], ["Ga", 0.4399, 0.7801, 0.6857], ["O", 0.9696, 0.2133, 0.9068], ["O", 0.1816, 0.0326, 0.6888], ["O", 0.8724, 0.3419, 0.7925], ["O", 0.7129, 0.0788, 0.7505], ["O", 0.994, 0.6756, 0.8035], ["O", 0.8385, 0.6921, 0.9598], ["O", 0.842, 0.7111, 0.6526], ["O", 0.3529, 0.0183, 0.9108], ["O", 0.875, 0.0634, 0.7959], ["Ga", 0.7749, 0.0095, 0.6756], ["O", 0.685, 0.1945, 0.9191], ["O", 0.3191, 0.6949, 0.6527], ["O", 0.5026, 0.6555, 0.6955], ["O", 0.4872, 0.3101, 0.9151], ["O", 0.0563, 0.749, 0.7], ["O", 0.604, 0.4797, 0.8669], ["O", 0.9385, 0.0145, 0.7438], ["Ga", 0.9575, 0.8664, 0.8799], ["O", 0.8417, 0.1575, 0.9596], ["Ga", 0.3302, 0.3052, 0.9438], ["Ga", 0.5355, 0.3057, 0.8502], ["Ga", 0.8937, 0.7632, 0.8123], ["Ti", 0.4311, 0.4952, 0.7195], ["O", 0.7598, 0.0237, 0.862], ["Ga", 0.6878, 0.967, 0.7836], ["Ti", 0.5948, 0.1037, 0.7209], ["O", 0.6641, 0.8454, 0.6508], ["O", 0.1449, 0.2042, 0.8074], ["O", 0.3333, 0.1455, 0.9602], ["O", 0.4281, 0.9873, 0.6536], ["O", 0.3406, 0.4357, 0.9131], ["O", 0.3589, 0.5544, 0.7529], ["O", 0.5483, 0.16, 0.8638], ["Ga", 0.277, 0.2854, 0.8886], ["Ga", 0.7955, 0.8175, 0.9419], ["O", 0.7611, 0.4352, 0.763], ["Ga", 0.8034, 0.3637, 0.9371], ["Ga", 0.1903, 0.981, 0.9318], ["O", 0.2841, 0.3425, 0.7045], ["O", 0.8385, 0.743, 0.8511], ["O", 0.0431, 0.9331, 0.8017]]}, "structure_after_r2scan": {"lattice_angstrom": [[9.567, 5.524, 0.0], [-9.567, 5.524, 0.0], [0.0, 0.0, 45.819]], "sites_fractional": [["Ga", 0.0021, 0.5011, 0.6137], ["Ga", 0.1648, 0.8341, 0.6107], ["Ga", 0.005, 0.0032, 0.6118], ["Ga", 0.1668, 0.3315, 0.613], ["Ga", 0.3361, 0.6716, 0.6135], ["Ga", 0.3393, 0.1742, 0.6133], ["Ga", 0.5075, 0.5059, 0.6116], ["Ga", 0.672, 0.8409, 0.6117], ["Ga", 0.4929, 0.0015, 0.6144], ["Ga", 0.6729, 0.3372, 0.6107], ["Ga", 0.8372, 0.6722, 0.6118], ["Ga", 0.8326, 0.1701, 0.6116], ["N", 0.1681, 0.6666, 0.5986], ["N", 0.3309, 0.0038, 0.5985], ["N", 0.1723, 0.1696, 0.5981], ["N", 0.3355, 0.5025, 0.6002], ["N", 0.5021, 0.839, 0.5996], ["N", 0.5049, 0.3377, 0.598], ["N", 0.6707, 0.6742, 0.5977], ["N", 0.8387, 0.0063, 0.5985], ["N", 0.6621, 0.1646, 0.5983], ["N", 0.8396, 0.5057, 0.5983], ["N", 0.0011, 0.8368, 0.5969], ["N", 0.002, 0.336, 0.5989], ["Ga", 0.1665, 0.666, 0.556], ["Ga", 0.3333, 0.0011, 0.5559], ["Ga", 0.1678, 0.1669, 0.5558], ["Ga", 0.3334, 0.5003, 0.5565], ["Ga", 0.5001, 0.8345, 0.5563], ["Ga", 0.5002, 0.3334, 0.5556], ["Ga", 0.6675, 0.6678, 0.5555], ["Ga", 0.8344, 0.0009, 0.5557], ["Ga", 0.6652, 0.1655, 0.5558], ["Ga", 0.8349, 0.5013, 0.5557], ["Ga", 1.0, 0.8339, 0.5552], ["Ga", 0.0005, 0.3341, 0.556], ["N", 0.0, 0.5, 0.5417], ["N", 0.1667, 0.8333, 0.5417], ["N", 0.0, 0.0, 0.5417], ["N", 0.1667, 0.3333, 0.5417], ["N", 0.3333, 0.6667, 0.5417], ["N", 0.3333, 0.1667, 0.5417], ["N", 0.5, 0.5, 0.5417], ["N", 0.6667, 0.8333, 0.5417], ["N", 0.5, 0.0, 0.5417], ["N", 0.6667, 0.3333, 0.5417], ["N", 0.8333, 0.6667, 0.5417], ["N", 0.8333, 0.1667, 0.5417], ["Ga", 0.0, 0.5, 0.499], ["Ga", 0.1667, 0.8333, 0.499], ["Ga", 0.0, 0.0, 0.499], ["Ga", 0.1667, 0.3333, 0.499], ["Ga", 0.3333, 0.6667, 0.499], ["Ga", 0.3333, 0.1667, 0.499], ["Ga", 0.5, 0.5, 0.499], ["Ga", 0.6667, 0.8333, 0.499], ["Ga", 0.5, 0.0, 0.499], ["Ga", 0.6667, 0.3333, 0.499], ["Ga", 0.8333, 0.6667, 0.499], ["Ga", 0.8333, 0.1667, 0.499], ["N", 0.1667, 0.6667, 0.485], ["N", 0.3333, 1.0, 0.485], ["N", 0.1667, 0.1667, 0.485], ["N", 0.3333, 0.5, 0.485], ["N", 0.5, 0.8333, 0.485], ["N", 0.5, 0.3333, 0.485], ["N", 0.6667, 0.6667, 0.485], ["N", 0.8333, 1.0, 0.485], ["N", 0.6667, 0.1667, 0.485], ["N", 0.8333, 0.5, 0.485], ["N", 0.0, 0.8333, 0.485], ["N", 1.0, 0.3333, 0.485], ["Ga", 0.1667, 0.6667, 0.4423], ["Ga", 0.3333, 1.0, 0.4423], ["Ga", 0.1667, 0.1667, 0.4423], ["Ga", 0.3333, 0.5, 0.4423], ["Ga", 0.5, 0.8333, 0.4423], ["Ga", 0.5, 0.3333, 0.4423], ["Ga", 0.6667, 0.6667, 0.4423], ["Ga", 0.8333, 1.0, 0.4423], ["Ga", 0.6667, 0.1667, 0.4423], ["Ga", 0.8333, 0.5, 0.4423], ["Ga", 0.0, 0.8333, 0.4423], ["Ga", 1.0, 0.3333, 0.4423], ["N", 0.0, 0.5, 0.4283], ["N", 0.1667, 0.8333, 0.4283], ["N", 0.0, 0.0, 0.4283], ["N", 0.1667, 0.3333, 0.4283], ["N", 0.3333, 0.6667, 0.4283], ["N", 0.3333, 0.1667, 0.4283], ["N", 0.5, 0.5, 0.4283], ["N", 0.6667, 0.8333, 0.4283], ["N", 0.5, 0.0, 0.4283], ["N", 0.6667, 0.3333, 0.4283], ["N", 0.8333, 0.6667, 0.4283], ["N", 0.8333, 0.1667, 0.4283], ["Ga", 0.0, 0.5, 0.3856], ["Ga", 0.1667, 0.8333, 0.3856], ["Ga", 0.0, 0.0, 0.3856], ["Ga", 0.1667, 0.3333, 0.3856], ["Ga", 0.3333, 0.6667, 0.3856], ["Ga", 0.3333, 0.1667, 0.3856], ["Ga", 0.5, 0.5, 0.3856], ["Ga", 0.6667, 0.8333, 0.3856], ["Ga", 0.5, 0.0, 0.3856], ["Ga", 0.6667, 0.3333, 0.3856], ["Ga", 0.8333, 0.6667, 0.3856], ["Ga", 0.8333, 0.1667, 0.3856], ["N", 0.1667, 0.6667, 0.3717], ["N", 0.3333, 1.0, 0.3717], ["N", 0.1667, 0.1667, 0.3717], ["N", 0.3333, 0.5, 0.3717], ["N", 0.5, 0.8333, 0.3717], ["N", 0.5, 0.3333, 0.3717], ["N", 0.6667, 0.6667, 0.3717], ["N", 0.8333, 1.0, 0.3717], ["N", 0.6667, 0.1667, 0.3717], ["N", 0.8333, 0.5, 0.3717], ["N", 0.0, 0.8333, 0.3717], ["N", 1.0, 0.3333, 0.3717], ["H", 0.3333, 1.0, 0.3494], ["H", 0.1667, 0.1667, 0.3494], ["H", 0.3333, 0.5, 0.3494], ["H", 0.5, 0.8333, 0.3494], ["H", 0.6667, 0.6667, 0.3494], ["H", 0.6667, 0.1667, 0.3494], ["H", 0.8333, 0.5, 0.3494], ["H", 0.0, 0.8333, 0.3494], ["H", 1.0, 0.3333, 0.3494], ["Ga", 0.9965, 0.499, 0.9978], ["Ga", 0.1639, 0.8299, 0.9986], ["Ga", 0.9959, 0.9949, 0.9991], ["Ga", 0.163, 0.3281, 0.0012], ["Ga", 0.3358, 0.6615, 0.9963], ["Ga", 0.3334, 0.1593, 0.0015], ["Ga", 0.4928, 0.4905, 0.0017], ["Ga", 0.6642, 0.834, 0.0004], ["Ga", 0.4992, 0.998, 0.0003], ["Ga", 0.6625, 0.3305, 0.0012], ["Ga", 0.8301, 0.6656, 0.0005], ["Ga", 0.8313, 0.1622, 0.0007], ["N", 0.1667, 0.6631, 0.0113], ["N", 0.3301, 0.9921, 0.0141], ["N", 0.1645, 0.1597, 0.014], ["N", 0.3279, 0.4954, 0.0145], ["N", 0.4965, 0.8299, 0.0136], ["N", 0.4964, 0.327, 0.0156], ["N", 0.6614, 0.663, 0.0132], ["N", 0.8335, 0.9978, 0.0149], ["N", 0.667, 0.1652, 0.0146], ["N", 0.8319, 0.4997, 0.0136], ["N", 0.9985, 0.8312, 0.0139], ["N", 0.9973, 0.3336, 0.013], ["Ga", 0.1673, 0.6661, 0.0551], ["Ga", 0.3328, 0.9985, 0.0566], ["Ga", 0.1661, 0.1653, 0.0565], ["Ga", 0.3324, 0.5002, 0.0566], ["Ga", 0.499, 0.8325, 0.0561], ["Ga", 0.4996, 0.3325, 0.0574], ["Ga", 0.6662, 0.6665, 0.0564], ["Ga", 0.8338, 0.9998, 0.0569], ["Ga", 0.6668, 0.1664, 0.0568], ["Ga", 0.8336, 0.5002, 0.0564], ["Ga", 0.0004, 0.8338, 0.0564], ["Ga", 0.9995, 0.334, 0.0562], ["N", 0.0, 0.5, 0.0707], ["N", 0.1667, 0.8333, 0.0707], ["N", 0.0, 0.0, 0.0707], ["N", 0.1667, 0.3333, 0.0707], ["N", 0.3333, 0.6667, 0.0707], ["N", 0.3333, 0.1667, 0.0707], ["N", 0.5, 0.5, 0.0707], ["N", 0.6667, 0.8333, 0.0707], ["N", 0.5, 0.0, 0.0707], ["N", 0.6667, 0.3333, 0.0707], ["N", 0.8333, 0.6667, 0.0707], ["N", 0.8333, 0.1667, 0.0707], ["Ga", 0.0, 0.5, 0.1134], ["Ga", 0.1667, 0.8333, 0.1134], ["Ga", 0.0, 0.0, 0.1134], ["Ga", 0.1667, 0.3333, 0.1134], ["Ga", 0.3333, 0.6667, 0.1134], ["Ga", 0.3333, 0.1667, 0.1134], ["Ga", 0.5, 0.5, 0.1134], ["Ga", 0.6667, 0.8333, 0.1134], ["Ga", 0.5, 0.0, 0.1134], ["Ga", 0.6667, 0.3333, 0.1134], ["Ga", 0.8333, 0.6667, 0.1134], ["Ga", 0.8333, 0.1667, 0.1134], ["N", 0.1667, 0.6667, 0.1273], ["N", 0.3333, 1.0, 0.1273], ["N", 0.1667, 0.1667, 0.1273], ["N", 0.3333, 0.5, 0.1273], ["N", 0.5, 0.8333, 0.1273], ["N", 0.5, 0.3333, 0.1273], ["N", 0.6667, 0.6667, 0.1273], ["N", 0.8333, 1.0, 0.1273], ["N", 0.6667, 0.1667, 0.1273], ["N", 0.8333, 0.5, 0.1273], ["N", 0.0, 0.8333, 0.1273], ["N", 1.0, 0.3333, 0.1273], ["Ga", 0.1667, 0.6667, 0.1701], ["Ga", 0.3333, 1.0, 0.1701], ["Ga", 0.1667, 0.1667, 0.1701], ["Ga", 0.3333, 0.5, 0.1701], ["Ga", 0.5, 0.8333, 0.1701], ["Ga", 0.5, 0.3333, 0.1701], ["Ga", 0.6667, 0.6667, 0.1701], ["Ga", 0.8333, 1.0, 0.1701], ["Ga", 0.6667, 0.1667, 0.1701], ["Ga", 0.8333, 0.5, 0.1701], ["Ga", 0.0, 0.8333, 0.1701], ["Ga", 1.0, 0.3333, 0.1701], ["N", 0.0, 0.5, 0.184], ["N", 0.1667, 0.8333, 0.184], ["N", 0.0, 0.0, 0.184], ["N", 0.1667, 0.3333, 0.184], ["N", 0.3333, 0.6667, 0.184], ["N", 0.3333, 0.1667, 0.184], ["N", 0.5, 0.5, 0.184], ["N", 0.6667, 0.8333, 0.184], ["N", 0.5, 0.0, 0.184], ["N", 0.6667, 0.3333, 0.184], ["N", 0.8333, 0.6667, 0.184], ["N", 0.8333, 0.1667, 0.184], ["Ga", 0.0, 0.5, 0.2267], ["Ga", 0.1667, 0.8333, 0.2267], ["Ga", 0.0, 0.0, 0.2267], ["Ga", 0.1667, 0.3333, 0.2267], ["Ga", 0.3333, 0.6667, 0.2267], ["Ga", 0.3333, 0.1667, 0.2267], ["Ga", 0.5, 0.5, 0.2267], ["Ga", 0.6667, 0.8333, 0.2267], ["Ga", 0.5, 0.0, 0.2267], ["Ga", 0.6667, 0.3333, 0.2267], ["Ga", 0.8333, 0.6667, 0.2267], ["Ga", 0.8333, 0.1667, 0.2267], ["N", 0.1667, 0.6667, 0.2407], ["N", 0.3333, 1.0, 0.2407], ["N", 0.1667, 0.1667, 0.2407], ["N", 0.3333, 0.5, 0.2407], ["N", 0.5, 0.8333, 0.2407], ["N", 0.5, 0.3333, 0.2407], ["N", 0.6667, 0.6667, 0.2407], ["N", 0.8333, 1.0, 0.2407], ["N", 0.6667, 0.1667, 0.2407], ["N", 0.8333, 0.5, 0.2407], ["N", 0.0, 0.8333, 0.2407], ["N", 1.0, 0.3333, 0.2407], ["H", 0.3333, 1.0, 0.263], ["H", 0.1667, 0.1667, 0.263], ["H", 0.3333, 0.5, 0.263], ["H", 0.5, 0.8333, 0.263], ["H", 0.6667, 0.6667, 0.263], ["H", 0.6667, 0.1667, 0.263], ["H", 0.8333, 0.5, 0.263], ["H", 0.0, 0.8333, 0.263], ["H", 1.0, 0.3333, 0.263], ["O", 0.4531, 0.8921, 0.8538], ["O", 0.1882, 0.9028, 0.8479], ["O", 0.6164, 0.639, 0.9195], ["Ga", 0.9408, 0.4992, 0.7814], ["Ti", 0.6166, 0.6042, 0.8408], ["Ga", 0.9926, 0.1506, 0.9411], ["Ga", 0.9583, 0.131, 0.8695], ["O", 0.1387, 0.824, 0.9582], ["O", 0.6973, 0.6446, 0.8025], ["O", 0.8112, 0.1754, 0.6513], ["Ti", 0.7379, 0.5, 0.732], ["Ga", 0.1744, 0.4541, 0.7594], ["O", 0.5621, 0.5049, 0.753], ["Ga", 0.0752, 0.0483, 0.7735], ["O", 0.5564, 0.5176, 0.6505], ["O", 0.1297, 0.8022, 0.6502], ["O", 0.2828, 0.5689, 0.8536], ["Ga", 0.1464, 0.6612, 0.6714], ["Ga", 0.8184, 0.8103, 0.7372], ["O", 0.235, 0.1102, 0.7507], ["O", 0.8266, 0.8011, 0.6973], ["O", 0.0417, 0.0218, 0.8592], ["O", 0.5855, 0.4601, 0.7034], ["O", 0.8146, 0.5151, 0.914], ["O", 0.6354, 0.0705, 0.8065], ["Ga", 0.6378, 0.0453, 0.8466], ["O", 0.4543, 0.4495, 0.9629], ["O", 0.0346, 0.267, 0.7562], ["O", 0.5867, 0.9065, 0.9092], ["O", 0.1602, 0.4296, 0.7992], ["O", 0.5384, 0.1999, 0.6954], ["O", 0.2554, 0.2821, 0.8543], ["Ga", 0.175, 0.8298, 0.8073], ["O", 0.664, 0.7874, 0.7577], ["Ga", 0.3675, 0.9872, 0.8713], ["Ga", 0.6783, 0.6882, 0.6709], ["O", 0.9732, 0.9841, 0.9576], ["O", 0.1925, 0.1315, 0.916], ["Ti", 0.4027, 0.7333, 0.8316], ["Ti", 0.9838, 0.2339, 0.8021], ["O", 0.1475, 0.286, 0.9615], ["O", 0.0775, 0.5491, 0.7529], ["Ga", 0.4386, 0.5754, 0.9365], ["Ga", 0.6366, 0.4881, 0.9094], ["O", 0.2078, 0.8416, 0.7629], ["Ga", 0.8297, 0.3444, 0.6753], ["O", 0.538, 0.7851, 0.8009], ["O", 0.678, 0.8587, 0.9605], ["O", 0.3557, 0.6506, 0.9572], ["Ga", 0.5093, 0.1635, 0.9364], ["Ti", 0.0064, 0.8397, 0.6754], ["Ga", 0.6638, 0.024, 0.9397], ["O", 0.8408, 0.8705, 0.9024], ["O", 0.2606, 0.6846, 0.7057], ["O", 0.9654, 0.5042, 0.9566], ["O", 0.3752, 0.2068, 0.6543], ["Ti", 0.2388, 0.4172, 0.8343], ["O", 0.2748, 0.7389, 0.811], ["O", 0.5162, 0.0214, 0.9607], ["O", 0.0035, 0.4907, 0.6555], ["Ti", 0.3669, 0.0522, 0.6815], ["Ti", 0.5379, 0.6193, 0.7784], ["O", 0.0244, 0.9991, 0.6518], ["O", 0.4437, 0.5244, 0.8166], ["Ga", 0.8941, 0.1391, 0.7323], ["O", 0.5924, 0.9406, 0.6966], ["O", 0.0251, 0.2737, 0.8414], ["O", 0.3079, 0.0395, 0.8013], ["Ti", 0.6694, 0.2379, 0.7883], ["O", 0.3661, 0.1548, 0.8588], ["Ga", 0.1545, 0.7212, 0.7325], ["O", 0.7824, 0.2054, 0.7058], ["Ti", 0.3347, 0.0364, 0.7612], ["Ga", 0.68, 0.8557, 0.8863], ["Ga", 0.9734, 0.6681, 0.938], ["O", 0.3876, 0.9744, 0.7179], ["O", 0.5367, 0.1509, 0.7571], ["O", 0.8555, 0.6723, 0.7471], ["O", 0.6946, 0.3516, 0.6507], ["O", 0.1504, 0.2859, 0.652], ["O", 0.8266, 0.4651, 0.7042], ["Ga", 0.5483, 0.3559, 0.6694], ["Ti", 0.1983, 0.0863, 0.8336], ["O", 0.648, 0.3299, 0.9615], ["Ti", 0.1342, 0.1696, 0.6798], ["O", 0.607, 0.3123, 0.8135], ["O", 0.5746, 0.7193, 0.8589], ["O", 0.9481, 0.1073, 0.6948], ["O", 0.05, 0.8083, 0.9075], ["Ga", 0.4377, 0.7626, 0.6872], ["O", 0.9648, 0.193, 0.9052], ["O", 0.1799, 0.0196, 0.6901], ["O", 0.8727, 0.3202, 0.7979], ["O", 0.7139, 0.063, 0.75], ["O", 0.9882, 0.6464, 0.8056], ["O", 0.8384, 0.6889, 0.9597], ["O", 0.847, 0.7051, 0.6514], ["O", 0.3605, 0.0072, 0.9108], ["O", 0.8647, 0.051, 0.798], ["Ga", 0.7657, 0.0242, 0.6752], ["O", 0.687, 0.1945, 0.9208], ["O", 0.3222, 0.6885, 0.6535], ["O", 0.5111, 0.6473, 0.6962], ["O", 0.4956, 0.3013, 0.9108], ["O", 0.0572, 0.7356, 0.701], ["O", 0.5977, 0.4606, 0.8653], ["O", 0.9389, 0.9934, 0.746], ["Ga", 0.9632, 0.8441, 0.8774], ["O", 0.8385, 0.1538, 0.9601], ["Ga", 0.3037, 0.2879, 0.9453], ["Ga", 0.5579, 0.285, 0.852], ["Ga", 0.885, 0.7335, 0.811], ["Ti", 0.4339, 0.4796, 0.719], ["O", 0.7712, 0.0071, 0.8587], ["Ga", 0.6828, 0.9466, 0.7828], ["Ti", 0.5915, 0.092, 0.721], ["O", 0.6853, 0.851, 0.6527], ["O", 0.1457, 0.1749, 0.8043], ["O", 0.3394, 0.1459, 0.9604], ["O", 0.4325, 0.9861, 0.6534], ["O", 0.3311, 0.4131, 0.9129], ["O", 0.3607, 0.5412, 0.7515], ["O", 0.5916, 0.1551, 0.8665], ["Ga", 0.3252, 0.2665, 0.8902], ["Ga", 0.797, 0.8143, 0.9417], ["O", 0.7649, 0.4061, 0.7631], ["Ga", 0.8003, 0.3646, 0.9376], ["Ga", 0.1955, 0.9689, 0.9301], ["O", 0.2833, 0.3264, 0.7047], ["O", 0.8326, 0.7227, 0.8501], ["O", 0.0369, 0.9026, 0.8008]]}, "definitions": "The barrier for holes is the channel's valence edge less the insulator's, and that for electrons is the insulator's conduction edge less the channel's. By our own rule, the glass's valence edge passes over one filled level for every 20 anions, which in oxides usually puts it 0.2 to 0.7 eV under the highest, and with nitrogen can put it further. Its conduction edge passes over up to as many empty levels that are spread over fewer than ten atoms.", "run_times": ["r²SCAN and HSE06 on the channel's crystal (4 atoms): 11 s on 16 vCPUs (Intel Xeon).", "melt, quench and vibrations of the glass with PET-MAD, 6 runs (114 atoms): 1,312 to 3,942 s each on 4 vCPUs (AMD EPYC, Intel Xeon).", "r²SCAN relaxation of the glass in the DFT code, 6 runs (114 atoms): 257 to 960 s each on 16 vCPUs (AMD EPYC, Intel Xeon).", "levels of the glass in the DFT code, once with HSE06 and twice with dielectric-dependent PBE0, 6 runs (114 atoms): 387 to 901 s each on 16 vCPUs (AMD EPYC, Intel Xeon).", "melt and quench of the insulator on the channel with PET-MAD, 10 runs (299 atoms): 1,217 to 10,978 s each on 16 vCPUs (AMD EPYC).", "r²SCAN relaxation of the stack in the DFT code, 10 runs (389 atoms): 311 to 1,018 s each on 16 vCPUs (AMD EPYC, Intel Xeon)."]}